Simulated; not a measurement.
{"step": "cyclo[C(CHC)CHCHCHCHCH]* → cyclo[C(CC)CHCHCHCHCH]* + H*", "face": "Mo(111)", "about": "Part of a network of reactions for the thermal atomic layer deposition of Mo on itself. The slab was cut from the crystal at rev-vdW-DF2's lattice (a = 3.149 Å), and is 9.7 Å thick, with its lowest 50% of atoms held. In rev-vdW-DF2 its surface energy is 8% above that of the lowest face that was tried, (110). In rev-vdW-DF2's tests of this slab with Cl, CO and an adatom, a finer k-mesh than the energies' moved an energy of adsorption by up to 0.03 eV (1.5%), a wider cell (where the site was the same) by 0.010 eV (0.6%), and more held layers by 0.06 eV (3.7%), where the percentages are of those energies' mean size.", "method": "Plane-wave PAW DFT in our DFT code. rev-vdW-DF2 made the structures and vibrations, from starts that learned potentials proposed, and r²SCAN+rVV10, optB88-vdW and RPBE are single points on those structures. optB88-vdW is close kin to rev-vdW-DF2, so their agreement shows little, and RPBE has no dispersion, so it binds large fragments too weakly. A star marks what is adsorbed. Each fragment is alone in its cell on a clean face, where a film that grows is crowded and rough. Energies are electronic, with no zero-point energy unless they say so. The slab is Mo84, with its lowest 42 atoms held, in a cell of 1.20 nm² by 25 Å, with a dipole correction. Its k-mesh is 2×2 shifted for structures and 3×3 shifted for energies, which are extrapolated from a Gaussian smearing of 0.2 eV. Each energy had a search for lower electronic states. rev-vdW-DF2's also tested for a magnet, and the other methods have spin only where it found one. Wavenumbers are with the slab held still, so by the reduced mass the stretch of a bond to one of its atoms is too low, by up to about half where that atom is much the lighter. Reactants and products are each at their lowest found, and apart, from runs that aren't among those timed here. Atoms count as bonded within 1.22 times the sum of their covalent radii plus 0.1 Å, and hollows of different stacking aren't told apart.", "search": "The learned potential PET-MAD began 18 scans and 40 guesses with the bonds half made, and refined the lowest, which it also tried at 24 other places. Another learned potential climbed from 32 copies of the lowest tops. DFT tried 4 of the lowest paths, and a lower one may exist. Moves between sites and conformers are taken to be faster than the step. One calculator jumped between all these structures, which is the likely cause of any warning on its trajectory's energy.", "known_errors": ["Against 15 barriers of small molecules on Ru, Rh, Ir and NiAl, derived from measurements (three are those of functionals that match molecular beams, one of them RPBE), the mean absolute error was 0.41 eV (46% of the mean size) in rev-vdW-DF2, 0.50 (55%) in r²SCAN+rVV10, 0.35 (39%) in optB88-vdW and 0.16 (18%) in RPBE. On average rev-vdW-DF2 put the 7 from the gas 0.56 eV (77%) too low, the 5 splittings on the surface 0.29 eV (31%) too low and the 3 recombinations 0.28 eV (22%) too high. In rev-vdW-DF2, 29 differences between them of over 0.2 eV (0.87 on average) were 58% off, and 86% had the right sign. So rev-vdW-DF2 missed our pass mark (0.2 eV and 25%, with differences under 50% off and 85% right in sign). RPBE met it. Trends between faces are barely tested. No measured case had a halogen, a precursor or a large ligand, or was on Mo or a silicide.", "A random 162 steps were searched again on PET-MAD alone, about three times as hard and from another seed. In rev-vdW-DF2 its top was over 0.1 eV lower (about 14% of a typical barrier) in 24, and that much higher in 11. Only 10 of the lower ones were converged saddles that lead to the products, and those were at most 0.5 eV lower.", "As a test of the program alone, VASP made r²SCAN+rVV10 single points on the same structures for 1099 steps of smaller fragments without spin. Its barriers differed from our DFT code's by a mean 0.004 eV (0.6% of their mean size), and by at most 0.03."], "outcome": "The top is a saddle that was converged on DFT's forces, with a negative curvature along its mode. DFT relaxations from its two sides gave the structures before and after it. Those could stop at 0.05 eV/Å, so either may be a shelf and no true minimum.", "top_above_the_reactants_eV": {"rev-vdW-DF2": 0.95, "r²SCAN+rVV10": 0.95, "optB88-vdW": 1.07, "RPBE": 1.16, "range": "0.21 eV, 20% of their mean size (0.12 eV without RPBE)"}, "reaction_energy_eV": {"rev-vdW-DF2": -0.12, "r²SCAN+rVV10": -0.23, "optB88-vdW": -0.06, "RPBE": -0.04, "range": "0.19 eV, 169% of their mean size (0.17 eV without RPBE)", "signs": "agree"}, "rates": {"about": "By transition-state theory, at kT/h over the highest in free energy of the top and the two sides, with no tunnelling, diffusion or count of equivalent paths. Where two fragments meet, a constant is per site, and is to be multiplied by both coverages. The adsorbate's atoms vibrate harmonically on a rigid slab, with imaginary modes and those under 50 cm⁻¹ raised to that, which understates the entropy of what is loosely bound.", "°C": [200, 300, 400], "forward": {"rev-vdW-DF2_zero_point_change_to_the_top_eV": -0.23, "rev-vdW-DF2_prefactor_over_the_top_at_300_°C_per_s": "1.4e+13", "log10_rate_constant_per_s": {"rev-vdW-DF2": [5.4, 6.9, 7.9], "r²SCAN+rVV10": [5.4, 6.9, 7.9], "optB88-vdW": [4.2, 5.8, 7.0], "RPBE": [3.1, 5.0, 6.3], "range": [2.3, 1.9, 1.6], "range_without_RPBE": [1.2, 1.1, 0.9]}}, "backward": {"rev-vdW-DF2_zero_point_change_to_the_top_eV": -0.09, "rev-vdW-DF2_prefactor_over_the_top_at_300_°C_per_s": "8.3e+12", "log10_rate_constant_per_s": {"rev-vdW-DF2": [2.5, 4.4, 5.7], "r²SCAN+rVV10": [1.3, 3.4, 4.9], "optB88-vdW": [1.9, 3.9, 5.3], "RPBE": [1.1, 3.2, 4.7], "range": [1.4, 1.2, 1.0], "range_without_RPBE": [1.2, 1.0, 0.8]}}}, "in_rev-vdW-DF2": {"apart": {"cyclo[C(CHC)CHCHCHCHCH]*": "C to 4 Mo; C to 1 Mo (×7)", "cyclo[C(CC)CHCHCHCHCH]*": "C to 4 Mo; C to 3 Mo; C to 1 Mo (×6)", "H*": "H to 2 Mo"}, "along_the_path": {"before": {"eV_against_the_top_on_the_structures_mesh": -0.61, "parting_C2–H3_Å": 1.11, "bonded": "C to 4 Mo; C to 1 Mo (×4); C to 2 Mo (×2); H to 1 Mo"}, "top": {"eV_against_the_top_on_the_structures_mesh": 0.0, "parting_C2–H3_Å": 1.58, "bonded": "C to 4 Mo; C to 2 Mo (×3); H to 2 Mo; C to 1 Mo (×4)"}, "after": {"eV_against_the_top_on_the_structures_mesh": -0.89, "parting_C2–H3_Å": 3.03, "bonded": "C to 4 Mo; C to 3 Mo; H to 3 Mo; C to 1 Mo (×3); C to 2 Mo (×2)"}}, "at_the_top": {"bonds_to_the_slab_Å": {"C1–Mo(s)": [2.04, 2.2, 2.22, 2.31], "C2–Mo(s)": [2.27, 2.53], "H3–Mo(s)": [1.91, 2.05], "C4–Mo(s)": [2.34], "C5–Mo(s)": [2.27, 2.52], "C7–Mo(s)": [2.3, 2.56], "C9–Mo(s)": [2.69], "C11–Mo(s)": [2.4], "C13–Mo(s)": [2.26]}, "own_bonds_Å": {"C1–C2": 1.38, "C2–C4": 1.43, "C4–C5": 1.51, "C5–C7": 1.48, "C7–C9": 1.46, "C9–C11": 1.4, "C4–C13": 1.43, "C11–C13": 1.43}, "bader_charge_e": -2.26, "bader_charges_e": {"C1": -0.87, "C2": -0.33, "C4": -0.08, "C5": -0.27, "C7": -0.26, "C9": -0.1, "C11": -0.12, "C13": -0.15}, "work_function_eV": {"clean": 4.27, "with_it": 3.94}, "d_band_centre_of_the_bonded_atoms_when_clean_eV": -0.16, "largest_move_of_a_slab_atom_Å": 0.25, "wavenumbers_cm-1": "967i 83 172 174 203 233 309 338 378 435 456 494 519 536 572 600 704 731 743 775 824 864 877 908 947 988 1046 1112 1142 1184 1239 1273 1301 1358 1411 1431 1446 2764 2817 3020 3085 3095", "structure_Å": "C1 0.00 0.00 0.49; C2 1.25 0.27 1.01; H3 1.90 1.71 1.14; C4 2.05 -0.70 1.68; C5 1.52 -2.11 1.57; H6 0.59 -2.32 2.16; C7 2.55 -3.17 1.65; H8 2.24 -4.10 2.16; C9 3.91 -2.71 1.93; H10 4.70 -3.47 1.93; C11 4.24 -1.43 2.41; H12 5.23 -1.25 2.82; C13 3.28 -0.38 2.34; H14 3.48 0.61 2.74; Mo(s) 1.19 -0.24 -1.47; Mo(s) -1.60 0.30 -0.73; Mo(s) -0.51 -2.10 0.08; Mo(s) 0.36 2.15 0.10; Mo(s) 2.88 1.76 -0.65; Mo(s) 3.83 -0.68 0.17; Mo(s) 2.02 -2.76 -0.55; Mo(s) 2.83 -5.16 0.06"}}, "run_times": ["a search for a fragment's poses with the learned potential PET-MAD (98 atoms): 796 s on 16 vCPUs (Intel Xeon).", "a search for a step's saddles with the learned potential PET-MAD (98 atoms): 393 s on 16 vCPUs (AMD EPYC).", "rev-vdW-DF2 search for a saddle and its ends in our DFT code, with the learned potential PET-MAD choosing the steps, 2 runs (98 atoms): 859 to 2,608 s each on 16 vCPUs (AMD EPYC, Intel Xeon).", "rev-vdW-DF2 relaxation of a slab in our DFT code (84 atoms): 71 s on 16 vCPUs (Intel Xeon).", "rev-vdW-DF2 single point on a slab in our DFT code, with a search for lower electronic states, 3 runs (84 to 98 atoms): 55 to 929 s each on 16 vCPUs (AMD EPYC, Intel Xeon).", "r²SCAN+rVV10 single point on a slab in our DFT code, with a search for lower electronic states, 2 runs (84 to 98 atoms): 183 to 973 s each on 16 vCPUs (AMD EPYC, Intel Xeon).", "optB88-vdW single point on a slab in our DFT code, with a search for lower electronic states, 2 runs (84 to 98 atoms): 81 to 84 s each on 16 vCPUs (AMD EPYC, Intel Xeon).", "RPBE single point on a slab in our DFT code, with a search for lower electronic states, 2 runs (84 to 98 atoms): 96 to 168 s each on 16 vCPUs (Intel Xeon).", "searches for saddles and their ends with a learned potential, and not DFT (98 atoms): 20 s on one shared H100.", "rev-vdW-DF2 force constants of an adsorbate by finite differences in our DFT code, 3 runs (98 atoms): 692 to 792 s each on 16 vCPUs (AMD EPYC)."]}